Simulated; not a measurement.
{"subject": "a clean grain boundary", "material": "Sn (β-tin)", "boundary": "(103)[010] symmetric tilt boundary", "method": "Plane-wave PAW DFT in our DFT code, at 0 K, without vibrations or spin–orbit coupling. The cell is a periodic bicrystal of 60 atoms, with two equivalent boundaries about 16 Å apart. r²SCAN relaxed its atoms (to 0.01 eV/Å, from a shaken start in place of the program's test for saddles) and its third vector, with the other two held at r²SCAN's bulk lattice. The boundary's energy is the bicrystal's excess over the perfect crystal, on the same k-points in the plane. The work of separation is the energy to part one boundary into two faces in the same repeat, so it has no plastic work and no larger reconstruction. The faces are as the cut leaves them, and may keep part of the boundary. r²SCAN relaxed the faces on a coarser mesh, and their energy is on the bicrystal's. The values in PBEsol and RPBE are single points on r²SCAN's structures, scaled evenly to each method's own bulk volume. The bicrystal's mesh has 110 k-points, a Gaussian smearing of 0.15 eV is extrapolated to none, and the smooth cutoff's middle is 450 eV in r²SCAN, 450 eV in PBEsol and 450 eV in RPBE. The search for lower electronic states was on for these energies.", "search": "Potentials only proposed the structures. 20,458 trials, many with annealing, varied the grains' slide and the boundary's number of atoms, in repeats of up to 2 coincidence cells. Most ran on the learned potential NEP89, and the learned potential PET-MAD ranked the best. The first two searches, which were independent, ended on the same energy. r²SCAN relaxed 5 candidates, and this is the lowest that ended soundly, or the simplest within 0.003 J/m² plus 0.7% of it. The cut is the weakest that the potential found among 31 flat and wavy ones, with the two weakest compared in r²SCAN.", "lab_check": "This sort missed its lab check, of clean boundaries in metals. The median of three of our higher-energy boundaries stood for a polycrystal. The energies were measured hot, and ours are at 0 K. Works of separation are unchecked.", "our_tests": "These are of samples from all our crystals. Of 62 boundaries searched again, about three times as long and from other seeds, 4 fell by 3 to 5% in energy and no other by over 1%. In 30, grains 1.7 times as thick changed the energy by 1.3% on average (at most 6.5%), and the excess volume by 0.03 Å (10% of its mean). Relaxing 13 again, with no symmetry and the program's own tolerances and test for saddles, left 12 within 0.5%, while one grain of the other transformed. On six, VASP's r²SCAN was within 3% of our DFT code's in the work of separation, and in the energy within 4%, or 0.003 J/m² for a twin of 0.02.", "doubts": ["In our r²SCAN single points α-tin lies about 0.12 eV an atom below β-tin, and the simple hexagonal form only 0.006 above, so open or wide cores may be favoured.", "Some of these results are doubtful; see the notes after them."], "geometry": {"relation": "The upper grain is the lower one turned by 180° about the boundary's normal.", "disorientation_deg": 21, "lower_grain's_directions": {"x": "[010]", "y": "[-301]"}, "r²SCAN_lattice_constants_A": [5.883, 5.883, 3.189], "in_series": ["symmetric tilt about [010], at 21° (the tilt angle, which is 0° on (001))", "twins by 180° about the boundary's normal"]}, "boundary_energy_J_m2": {"r²SCAN": 0.193, "PBEsol": 0.268, "RPBE": 0.156}, "work_of_separation_J_m2": {"r²SCAN": 0.72, "PBEsol": 0.84, "RPBE": 0.41}, "agreement": "The methods agree on the sign of the boundary's energy, and span 58% of r²SCAN's value. The methods agree on the sign of the work of separation, and span 60% of r²SCAN's value.", "r²SCAN_plain_faces": {"about": "r²SCAN relaxed the perfect crystal's slab, 14 Å thick or more and in its smallest repeat, at the flat cut on this plane that the potential found weakest. Where the grains' planes differ, it's the mean of their two slabs. The work to those faces is the work of that cleaving less the boundary's energy.", "work_of_cleaving_the_perfect_crystal_J_m2": 0.88, "work_of_separation_to_those_faces_J_m2": 0.69}, "r²SCAN_form": {"about": "A bond joins atoms within 4.12 Å. An atom is disturbed if its nearest shells, of twelve or more atoms, lie, as a root mean square, over a tenth of the shortest bond from their places in either grain. A hole's radius is the distance from its middle to the nearest nucleus. Counts are for one boundary.", "excess_volume_A3_per_A2": 0.41, "repeat_in_coincidence_cells": 1, "repeat's_area_A2": 52.8, "the_boundary's_plane_is": "a glide plane", "disturbed_atoms_per_nm2": 19.0, "net_bonds_missing_per_nm2": 3.8, "bonds_cut_in_separation_per_nm2": 30.3, "shortest_distances_A": {"bicrystal": {"Sn–Sn": 2.99}, "bulk": {"Sn–Sn": 3.05}}, "roomiest_hole's_radius_A": {"bicrystal": 2.78, "bulk": 2.27}}, "r²SCAN_sites": {"about": "The 10 most disturbed of the boundary's unlike sites, and then the bulk's.", "columns": ["element", "height_over_the_boundary_A", "in_each_repeat", "bonds", "shortest_bond_A", "mean_bond_A", "voronoi_volume_A3", "bader_charge_e"], "rows": [["Sn", 1.25, 2, 11, 3.0, 3.47, 28.7, 0.01], ["Sn", 0.29, 2, 10, 2.99, 3.45, 28.7, -0.01], ["Sn", 1.7, 2, 9, 3.01, 3.34, 28.3, -0.02], ["Sn", 1.91, 2, 7, 2.99, 3.25, 32.4, 0.01], ["Sn", 2.67, 2, 9, 3.04, 3.39, 30.6, 0.01], ["Sn", 2.89, 2, 12, 3.04, 3.53, 28.3, 0.02], ["Sn", 4.15, 2, 10, 3.01, 3.34, 26.9, 0.02], ["Sn", 3.7, 2, 10, 3.06, 3.36, 27.8, 0.0], ["Sn", 4.96, 2, 10, 3.02, 3.38, 27.5, -0.02], ["Sn", 5.72, 2, 10, 3.04, 3.36, 27.4, -0.01], ["Sn", "bulk", null, 10, 3.05, 3.37, 27.6, 0.0]]}, "r²SCAN_other_forms": [{"repeat_in_coincidence_cells": 1, "boundary_energy_J_m2": 0.196, "excess_volume_A3_per_A2": 0.52}, {"repeat_in_coincidence_cells": 1, "boundary_energy_J_m2": 0.221, "excess_volume_A3_per_A2": 0.22}], "r²SCAN_structure": {"about": "The relaxed bicrystal, in Cartesian Å. One boundary lies at z = 16.10, and the other at about 0.", "cell": [[5.883, 0.0, 0.0], [-2.942, 8.968, 0.0], [0.0, 0.0, 32.192]], "atoms": ["Sn 0.00 7.43 0.29", "Sn 2.94 1.31 1.25", "Sn 0.00 1.92 1.70", "Sn 0.00 4.91 1.91", "Sn 2.94 4.96 2.67", "Sn 2.94 8.00 2.89", "Sn 0.00 8.17 3.70", "Sn 2.94 2.31 4.15", "Sn 0.00 2.35 4.80", "Sn 0.00 5.37 4.96", "Sn 2.94 5.56 5.72", "Sn 2.94 8.59 6.08", "Sn 0.00 8.77 6.87", "Sn 2.94 2.85 7.24", "Sn 0.00 2.96 7.94", "Sn 0.00 6.01 8.16", "Sn 2.94 6.12 8.86", "Sn 0.00 0.20 9.23", "Sn 2.94 0.38 10.01", "Sn 2.94 3.40 10.38", "Sn 0.00 3.60 11.13", "Sn 0.00 6.62 11.30", "Sn 2.94 6.66 11.94", "Sn 0.00 0.80 12.39", "Sn 2.94 0.97 13.21", "Sn 2.94 4.00 13.43", "Sn 0.00 4.05 14.19", "Sn 0.00 7.05 14.40", "Sn 2.94 7.66 14.85", "Sn 0.00 1.53 15.81", "Sn 2.94 1.53 16.38", "Sn 0.00 7.66 17.35", "Sn 2.94 7.05 17.79", "Sn 2.94 4.05 18.00", "Sn 0.00 4.00 18.76", "Sn 0.00 0.97 18.98", "Sn 2.94 0.80 19.80", "Sn 0.00 6.66 20.25", "Sn 2.94 6.62 20.89", "Sn 2.94 3.60 21.06", "Sn 0.00 3.40 21.82", "Sn 0.00 0.38 22.18", "Sn 2.94 0.20 22.96", "Sn 0.00 6.12 23.33", "Sn 2.94 6.01 24.03", "Sn 2.94 2.96 24.25", "Sn 0.00 2.85 24.96", "Sn 2.94 8.77 25.32", "Sn 0.00 8.59 26.11", "Sn 0.00 5.56 26.47", "Sn 2.94 5.37 27.23", "Sn 2.94 2.35 27.40", "Sn 0.00 2.31 28.04", "Sn 2.94 8.17 28.49", "Sn 0.00 8.00 29.31", "Sn 0.00 4.96 29.52", "Sn 2.94 4.91 30.29", "Sn 2.94 1.92 30.50", "Sn 0.00 1.31 30.94", "Sn 2.94 7.43 31.90"]}, "notes_on_the_results": {"doubts": ["The grains are distorted even in their middles (an atom's neighbours lie up to 0.13 Å from their places), so the two boundaries interact. ", "Its other forms may differ from it only in their grains' thickness.", "So small an energy is sensitive to the k-points. "]}, "run_times": ["search for the boundary's low forms, on the learned potential NEP89 (in LAMMPS) and the learned potential PET-MAD, 6 runs: 753 to 1,036 s each on 16 vCPUs (AMD EPYC).", "r²SCAN relaxation of the bulk, in our DFT code (2 atoms): 117 s on 16 vCPUs (AMD EPYC).", "r²SCAN relaxation of one form of the boundary, with single points of it and of the perfect crystal, in our DFT code, 5 runs (52 to 112 atoms): 287 to 2,136 s each on 16 vCPUs (AMD EPYC, Intel Xeon).", "r²SCAN single points of the bicrystal and the perfect crystal, in our DFT code, 3 runs (52 to 60 atoms): 268 to 501 s each on 16 vCPUs (Intel Xeon).", "search for the weakest cut, on the learned potential PET-MAD (60 atoms): 51 s on 16 vCPUs (AMD EPYC).", "r²SCAN relaxation and single point of the cleaved cell, in our DFT code, 3 runs (28 to 60 atoms): 138 to 603 s each on 16 vCPUs (AMD EPYC, Intel Xeon).", "PBEsol relaxation of the bulk, in our DFT code (2 atoms): 77 s on 16 vCPUs (AMD EPYC).", "PBEsol single points of the bicrystal and the perfect crystal, in our DFT code (60 atoms): 384 s on 16 vCPUs (Intel Xeon).", "PBEsol single point of the cleaved cell, in our DFT code (60 atoms): 438 s on 16 vCPUs (AMD EPYC).", "RPBE relaxation of the bulk, in our DFT code (2 atoms): 103 s on 16 vCPUs (AMD EPYC).", "RPBE single points of the bicrystal and the perfect crystal, in our DFT code (60 atoms): 353 s on 16 vCPUs (Intel Xeon).", "RPBE single point of the cleaved cell, in our DFT code, in which at least one calculation stopped for want of memory: 781 s on 16 vCPUs (Intel Xeon).", "RPBE single point of the cleaved cell, in our DFT code (60 atoms): 18 s on one H100.", "search for the perfect crystal's weakest flat cut, on the learned potential PET-MAD (28 atoms): 19 s on 8 vCPUs (AMD EPYC)."]}